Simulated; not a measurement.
{"formula": "C12H13N3O6", "space_group": "P2_1", "property": "orbital make-up of the electronic states", "method": {"name": "r²SCAN+rVV10, with Löwdin's projections of the states", "program": "our DFT code", "known_error": "In our tests on 61 crystals, our DFT code and VASP agreed within 0.05 eV on a centre and 1 point on a share nine times in ten, but another choice of orbitals often changes a share by 10 to 60% of itself, and typically moves a centre by 0.1 eV, or by 0.3 for an early metal's d and 0.7 for a metal's p."}, "notes": ["Our DFT code projects the states on free atoms' orbitals, made orthogonal by Löwdin's method, and our own script averages over energy, so counts and shares are approximate.", "A shell's centre is the mean energy of the middle 80% of its filled states, over all its element's atoms, and its marks are the means around their 10% and 90% points. Its count includes its share of the bonds, so a formally empty shell has one too.", "Energies are from the valence-band top, and states are counted down to −12 eV. A shell may have gaps between its marks, so its centre is a mean and needn't be a level. Weight in a distant band can pull a mark far out, and the centre too.", "The shares of the highest filled and the lowest empty state are means over any states that are degenerate with them. Those within 0.3 eV can differ, since a flatter band nearby can outweigh that state.", "The rest of the states lies in shells that aren't named, such as most elements' outer s, or in no orbital, as between the atoms.", "The remaining notes are on the crystal's structure and ground state.", "In a crystal of molecules, the gap in r²SCAN+rVV10 was typically 35 to 45% narrower than by G₀W₀ in our tests."], "caution": "Some of these results are doubtful; see the notes after them.", "values": {"filled_shells": {"C 2p": {"electrons_per_atom": 2.7, "centre_eV": -5.05, "lower_mark_eV": -9.4, "upper_mark_eV": -1.1}, "H 1s": {"electrons_per_atom": 0.6, "centre_eV": -5.7, "lower_mark_eV": -10.0, "upper_mark_eV": -1.8}, "O 2p": {"electrons_per_atom": 4.6, "centre_eV": -3.62, "lower_mark_eV": -8.3, "upper_mark_eV": -0.8}, "N 2p": {"electrons_per_atom": 2.8, "centre_eV": -5.43, "lower_mark_eV": -10.1, "upper_mark_eV": -0.9}}, "shares_within_0.3_eV_of_the_valence_band_top_percent": {"C 2p": 48, "O 2p": 31, "N 2p": 17, "H 1s": 2, "the rest": 2}, "shares_within_0.3_eV_of_the_conduction_band_bottom_percent": {"O 2p": 37, "C 2p": 32, "N 2p": 28, "the rest": 2}, "shares_of_the_highest_filled_state_percent": {"C 2p": 43, "O 2p": 38, "N 2p": 13, "H 1s": 3, "the rest": 2}, "shares_of_the_lowest_empty_state_percent": {"O 2p": 37, "C 2p": 34, "N 2p": 26, "the rest": 3}}, "structure": {"cell": {"a": 5.747, "b": 9.865, "c": 10.803, "beta": 103.01}, "sites": [["C", "2a", 0.0408, 0, 0.0207], ["C", "2a", 0.0406, 0.7427, 0.6681], ["C", "2a", 0.0816, 0.6562, 0.1953], ["C", "2a", 0.1465, 0.1744, 0.8858], ["C", "2a", 0.1789, 0.4817, 0.0653], ["C", "2a", 0.1747, 0.931, 0.5349], ["C", "2a", 0.2011, 0.0957, 0.9969], ["C", "2a", 0.2555, 0.2766, 0.8262], ["C", "2a", 0.2316, 0.797, 0.6053], ["C", "2a", 0.2457, 0.5599, 0.1739], ["C", "2a", 0.295, 0.772, 0.397], ["C", "2a", 0.3233, 0.9215, 0.4335], ["H", "2a", -0.0136, 0.9334, 0.4852], ["H", "2a", 0.0245, 0.8118, 0.7454], ["H", "2a", 0.0857, 0.9417, 0.1076], ["H", "2a", 0.0958, 0.6437, 0.71], ["H", "2a", 0.1883, 0.1217, 0.5644], ["H", "2a", 0.2541, 0.3132, 0.4454], ["H", "2a", 0.2591, 0.9878, 0.3525], ["H", "2a", 0.3015, 0.4058, 0.0452], ["H", "2a", 0.4303, 0.321, 0.8557], ["H", "2a", 0.4178, 0.5464, 0.2394], ["H", "2a", 0.4009, 0.8054, 0.6763], ["H", "2a", 0.3928, 0.541, 0.524], ["H", "2a", 0.4535, 0.7315, 0.3702], ["O", "2a", 0.1819, 0.2247, 0.4194], ["O", "2a", 0.2327, 0.0416, 0.6181], ["O", "2a", 0.2614, 0.7021, 0.5076], ["O", "2a", 0.4325, 0.4459, 0.5129], ["O", "2a", 0.4668, 0.0483, 0.1864], ["O", "2a", 0.4491, 0.7119, 0.9302], ["N", "2a", 0.1083, 0.3197, 0.7214], ["N", "2a", 0.096, 0.7484, 0.2911], ["N", "2a", 0.4207, 0.1194, 0.0904]], "relaxed_in": "r²SCAN+rVV10", "starting_structure": "a measured one from the Crystallography Open Database"}, "ground_state": {"method": "r²SCAN+rVV10", "program": "our DFT code", "energy_above_hull_meV_per_atom": 354, "magnetic_order": "none"}, "notes_on_the_results": {"notes": ["What a shell has below the lowest energy that is counted, as in the 2s bands of N, O and F, is left out, so its count can be short. That limit may run through a band here, so the marks and centres of H 1s and N 2p may depend on it.", "The remaining notes are on the crystal's structure and ground state.", "Its volume ends 7% smaller than in the measured structure from which it began. The calculation leaves out thermal and zero-point expansion."]}, "run_times": {"this_property": ["Our DFT code, r²SCAN+rVV10 single point with density of states (68 atoms, 45 k-points, 360-point k-mesh for the density of states): 7.7 min on 16 vCPUs (Intel Xeon)."]}}